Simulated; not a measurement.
{"formula": "CaMnTeO6", "space_group": "P312", "property": "Bader charges", "method": {"name": "r²SCAN+U (U = 1.7 eV on Mn), with Bader's analysis of the density", "program": "our DFT code", "known_error": "In our tests on over 100 crystals, our DFT code's and VASP's mean charges of an element differed by 0.01 e in the median, and by about 0.3 e at most, in perchlorates, where our DFT code's match a calculation with all the electrons."}, "notes": ["A Bader charge is not an oxidation state: in a salt it's usually smaller, and in an alloy it also counts how the atoms share the space.", "Our own script averages the atoms' charges, and gives any maximum of the density on a bond between two like atoms of a non-metal or metalloid to those atoms.", "The values leave out spin–orbit coupling.", "The remaining notes are on the crystal's structure and ground state.", "In our tests on oxides, the gap in r²SCAN with a U missed measured ones by 0.5 eV on average, and was about as often too wide as too narrow.", "r²SCAN+U can choose the wrong magnetic order, or give one to a crystal that really has none."], "structure": {"cell": {"a": 5.051, "c": 5.057}, "sites": [["Ca", "1a", 0, 0, 0], ["Mn", "1d", "1/3", "2/3", 0.5], ["Te", "1f", "2/3", "1/3", 0.5], ["O", "6l", 0.0031, 0.3732, 0.7099]], "relaxed_in": "r²SCAN+U (U = 1.7 eV on Mn)", "starting_structure": "a calculated one, made by putting other elements into a structure from the Materials Project or the Crystallography Open Database and relaxing it with the learned potential PET-OMat"}, "values": {"mean_charges_e": {"Ca": 1.69, "Mn": 2.02, "Te": 3.43, "O": -1.19}, "mean_basin_volumes_Å3": {"Ca": 12.3, "Mn": 6.7, "Te": 8.5, "O": 14.1}}, "ground_state": {"method": "r²SCAN+U", "program": "our DFT code", "energy_above_hull_meV_per_atom": 0, "magnetic_order": "antiferromagnetic"}, "run_times": {"this_property": ["Our DFT code, r²SCAN+U single point with Bader charges (36 atoms, 128 k-points, spin-polarised): 2.4 min on 16 vCPUs (AMD EPYC)."]}}